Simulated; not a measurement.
{"formula": "Cs2PSe5", "space_group": "P-1", "property": "infrared spectrum", "method": {"name": "r²SCAN+rVV10, from the harmonic vibrations at Γ and the Born charges, with the response to a field in r²SCAN", "program": "dft", "known_error": "In our tests of r²SCAN on 200 measured infrared and Raman lines of 41 crystals, half of the frequencies were within 1.6% and nine in ten within 7%, soft ones worst, but no intensity was compared with a measurement."}, "notes": ["By symmetry, the optical modes are 24Ag, seen in Raman spectra alone; and 21Au, seen in infrared spectra alone.", "Only a few kinds of bond are examined in naming a mode's motion, so it may also stretch others.", "The lines are at their harmonic, transverse frequencies. Stability away from Γ wasn't calculated. Intensities are areas, averaged over directions and for a mole of the formula as it's written. A relative one has the largest as 100, and is null where symmetry forbids the line. Only the main shares of the kinetic energy are given.", "The remaining notes are on the crystal's structure and ground state.", "The gap in r²SCAN+rVV10 is typically 20 to 30% too narrow, by our tests."], "caution": "Some of these results are doubtful; see the notes after them.", "values": {"infrared_active_lines": 21, "strongest_line_cm-1": 463, "its_intensity_km_per_mol": 311, "total_intensity_km_per_mol": 956, "highest_polar_longitudinal_frequency_cm-1": 483, "lines": [{"frequency_cm-1": 22, "symmetry": "Au", "relative_intensity": 0, "raman_active": false, "kinetic_energy": "Cs 61%, Se 39%"}, {"frequency_cm-1": 26, "symmetry": "Ag", "relative_intensity": null, "raman_active": true, "kinetic_energy": "Cs 79%, Se 20%"}, {"frequency_cm-1": 30, "symmetry": "Ag", "relative_intensity": null, "raman_active": true, "kinetic_energy": "Cs 53%, Se 43%"}, {"frequency_cm-1": 35, "symmetry": "Au", "relative_intensity": 0, "raman_active": false, "kinetic_energy": "Cs 56%, Se 44%"}, {"frequency_cm-1": 36, "symmetry": "Ag", "relative_intensity": null, "raman_active": true, "kinetic_energy": "Se 58%, Cs 36%"}, {"frequency_cm-1": 42, "symmetry": "Ag", "relative_intensity": null, "raman_active": true, "kinetic_energy": "Cs 59%, Se 38%"}, {"frequency_cm-1": 43, "symmetry": "Au", "relative_intensity": 1, "raman_active": false, "kinetic_energy": "Se 77%, Cs 22%", "motion": "bends P₂Se₁₀ groups"}, {"frequency_cm-1": 50, "symmetry": "Au", "relative_intensity": 3, "raman_active": false, "kinetic_energy": "Cs 77%, Se 23%"}, {"frequency_cm-1": 51, "symmetry": "Ag", "relative_intensity": null, "raman_active": true, "kinetic_energy": "Cs 57%, Se 42%"}, {"frequency_cm-1": 52, "symmetry": "Ag", "relative_intensity": null, "raman_active": true, "kinetic_energy": "Se 61%, Cs 37%"}, {"frequency_cm-1": 56, "symmetry": "Au", "relative_intensity": 6, "raman_active": false, "kinetic_energy": "Se 75%, Cs 22%", "motion": "bends P₂Se₁₀ groups"}, {"frequency_cm-1": 56, "symmetry": "Ag", "relative_intensity": null, "raman_active": true, "kinetic_energy": "Cs 59%, Se 41%"}, {"frequency_cm-1": 64, "symmetry": "Au", "relative_intensity": 3, "raman_active": false, "kinetic_energy": "Se 61%, Cs 38%"}, {"frequency_cm-1": 64, "symmetry": "Ag", "relative_intensity": null, "raman_active": true, "kinetic_energy": "Se 57%, Cs 39%"}, {"frequency_cm-1": 64, "symmetry": "Au", "relative_intensity": 4, "raman_active": false, "kinetic_energy": "Se 60%, Cs 38%"}, {"frequency_cm-1": 66, "symmetry": "Ag", "relative_intensity": null, "raman_active": true, "kinetic_energy": "Se 62%, Cs 36%"}, {"frequency_cm-1": 68, "symmetry": "Au", "relative_intensity": 6, "raman_active": false, "kinetic_energy": "Se 66%, Cs 31%"}, {"frequency_cm-1": 71, "symmetry": "Ag", "relative_intensity": null, "raman_active": true, "kinetic_energy": "Cs 54%, Se 43%"}, {"frequency_cm-1": 74, "symmetry": "Ag", "relative_intensity": null, "raman_active": true, "kinetic_energy": "Se 65%, Cs 33%"}, {"frequency_cm-1": 76, "symmetry": "Au", "relative_intensity": 4, "raman_active": false, "kinetic_energy": "Se 63%, Cs 37%"}, {"frequency_cm-1": 77, "symmetry": "Au", "relative_intensity": 5, "raman_active": false, "kinetic_energy": "Se 53%, Cs 45%"}, {"frequency_cm-1": 81, "symmetry": "Ag", "relative_intensity": null, "raman_active": true, "kinetic_energy": "Se 77%, Cs 22%", "motion": "bends P₂Se₁₀ groups"}, {"frequency_cm-1": 84, "symmetry": "Au", "relative_intensity": 6, "raman_active": false, "kinetic_energy": "Se 55%, Cs 43%"}, {"frequency_cm-1": 87, "symmetry": "Ag", "relative_intensity": null, "raman_active": true, "kinetic_energy": "Se 82%, Cs 16%", "motion": "bends P₂Se₁₀ groups"}, {"frequency_cm-1": 102, "symmetry": "Au", "relative_intensity": 9, "raman_active": false, "kinetic_energy": "Se 88%", "motion": "bends P₂Se₁₀ groups"}, {"frequency_cm-1": 108, "symmetry": "Au", "relative_intensity": 0, "raman_active": false, "kinetic_energy": "Se 98%", "motion": "bends P₂Se₁₀ groups"}, {"frequency_cm-1": 108, "symmetry": "Ag", "relative_intensity": null, "raman_active": true, "kinetic_energy": "Se 89%", "motion": "bends P₂Se₁₀ groups"}, {"frequency_cm-1": 120, "symmetry": "Ag", "relative_intensity": null, "raman_active": true, "kinetic_energy": "Se 93%", "motion": "bends P₂Se₁₀ groups"}, {"frequency_cm-1": 135, "symmetry": "Au", "relative_intensity": 2, "raman_active": false, "kinetic_energy": "Se 95%", "motion": "bends P₂Se₁₀ groups"}, {"frequency_cm-1": 139, "symmetry": "Ag", "relative_intensity": null, "raman_active": true, "kinetic_energy": "Se 96%", "motion": "bends P₂Se₁₀ groups"}, {"frequency_cm-1": 144, "symmetry": "Au", "relative_intensity": 2, "raman_active": false, "kinetic_energy": "Se 93%", "motion": "bends P₂Se₁₀ groups"}, {"frequency_cm-1": 146, "symmetry": "Ag", "relative_intensity": null, "raman_active": true, "kinetic_energy": "Se 93%", "motion": "bends P₂Se₁₀ groups"}, {"frequency_cm-1": 163, "symmetry": "Au", "relative_intensity": 0, "raman_active": false, "kinetic_energy": "Se 91%", "motion": "bends P₂Se₁₀ groups"}, {"frequency_cm-1": 164, "symmetry": "Ag", "relative_intensity": null, "raman_active": true, "kinetic_energy": "Se 91%", "motion": "bends P₂Se₁₀ groups"}, {"frequency_cm-1": 227, "symmetry": "Ag", "relative_intensity": null, "raman_active": true, "kinetic_energy": "Se 97%", "motion": "stretches P–Se symmetrically"}, {"frequency_cm-1": 227, "symmetry": "Au", "relative_intensity": 2, "raman_active": false, "kinetic_energy": "Se 97%", "motion": "stretches P–Se symmetrically"}, {"frequency_cm-1": 236, "symmetry": "Ag", "relative_intensity": null, "raman_active": true, "kinetic_energy": "Se 100%", "motion": "stretches Se–Se"}, {"frequency_cm-1": 274, "symmetry": "Au", "relative_intensity": 0, "raman_active": false, "kinetic_energy": "Se 99%", "motion": "stretches Se–Se"}, {"frequency_cm-1": 275, "symmetry": "Ag", "relative_intensity": null, "raman_active": true, "kinetic_energy": "Se 99%", "motion": "stretches Se–Se symmetrically"}, {"frequency_cm-1": 352, "symmetry": "Ag", "relative_intensity": null, "raman_active": true, "kinetic_energy": "P 81%, Se 19%", "motion": "stretches P–Se"}, {"frequency_cm-1": 353, "symmetry": "Au", "relative_intensity": 57, "raman_active": false, "kinetic_energy": "P 81%, Se 19%", "motion": "stretches P–Se"}, {"frequency_cm-1": 461, "symmetry": "Ag", "relative_intensity": null, "raman_active": true, "kinetic_energy": "P 83%, Se 17%", "motion": "stretches P–Se antisymmetrically"}, {"frequency_cm-1": 463, "symmetry": "Au", "relative_intensity": 100, "raman_active": false, "kinetic_energy": "P 83%, Se 17%", "motion": "stretches P–Se antisymmetrically"}, {"frequency_cm-1": 470, "symmetry": "Au", "relative_intensity": 95, "raman_active": false, "kinetic_energy": "P 84%, Se 16%", "motion": "stretches P–Se antisymmetrically"}, {"frequency_cm-1": 470, "symmetry": "Ag", "relative_intensity": null, "raman_active": true, "kinetic_energy": "P 84%, Se 16%", "motion": "stretches P–Se antisymmetrically"}]}, "structure": {"cell": {"a": 7.371, "b": 7.434, "c": 10.161, "alpha": 85.92, "beta": 88.45, "gamma": 86.04}, "sites": [["Cs", "2i", 0.1954, 0.3562, 0.361], ["Cs", "2i", 0.2176, 0.7789, 0.9676], ["P", "2i", 0.2514, 0.2886, 0.7799], ["Se", "2i", 0.0198, 0.1648, 0.7061], ["Se", "2i", 0.2708, 0.276, 0.9956], ["Se", "2i", 0.3069, 0.5421, 0.6732], ["Se", "2i", 0.4006, 0.8936, 0.4586], ["Se", "2i", 0.4897, 0.908, 0.2383]], "relaxed_in": "r²SCAN+rVV10", "starting_structure": "a calculated one from the Materials Project"}, "ground_state": {"method": "r²SCAN+rVV10", "program": "dft", "energy_above_hull_meV_per_atom": 1, "magnetic_order": "none"}, "notes_on_the_results": {"notes": ["The second strongest line, at 470 cm⁻¹, is 95% as strong as the strongest, so a small error could make them change places.", "The Born charges, as means over directions and each element's atoms, are 1.32 for Cs, 2.36 for P and −1.00 for Se. A line's dipole needn't follow from the mean Born charges, since their principal values run from 1.84 to 2.69 for P and from −2.82 to 0.38 for Se."]}, "run_times": {"this_property": ["r²SCAN+rVV10 finite-difference Γ-point phonons with their ground state (16 atoms, 32 k-points): 12 min on 16 vCPUs (Intel Xeon).", "r²SCAN DFPT permittivity and Born charges with their ground state (16 atoms, 32 k-points, further k-points of its own for the field's response): 3.5 min on 16 vCPUs (Intel Xeon).", "Together these used 4.1 vCPU-hours."]}}